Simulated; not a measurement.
{"film": "amorphous In–Ga–Zn oxide (In:Ga:Zn = 5:1:3)", "defect": "an added H₂ molecule", "series": "H₂ molecules in amorphous In–Ga–Zn oxide (In:Ga:Zn = 5:1:3), from site to site", "method": "Plane-wave PAW DFT in our DFT code, at the one k-point (¼, ¼, ¼) and at the film's own fixed lattice. r²SCAN found the structures, with the middle of a smooth cutoff at 330 eV in the searches and then at 540 eV. HSE06, DD-PBE0 and HISS are single points at those structures, at 510 eV. DD-PBE0 has 1/ε∞ = 0.255 of exact exchange, by the film's calculated ε∞, and HISS is a double range-separated hybrid. An even number of electrons was relaxed without spin, and then tested for a lower magnetic state in r²SCAN, but in the hybrids only at saddles with a narrow gap. \"HSE06, relaxed\" is no single point, but has each structure converged again in HSE06. At each charge DFT relaxed starting structures about the site, and for a full shell that stayed there a learned potential proposed more. The lowest form at the site was taken, which needn't be the lowest in the cell. Where hops were searched, it then settled, step by step, into any lower minimum that it reaches with its electrons kept, either over less than 0.2 eV or, if that minimum is no hop away, by a way no higher than its lowest hop. Values are for the settled form unless they say otherwise. Only intact H₂ was searched, and a split pair may lie lower. Its turning is treated as a harmonic vibration, which is crude in a wide void. A formation energy has the Fermi level at the conduction edge, counts O from ½O₂ and H from ½H₂ at rest, and has Kumagai and Oba's correction for a charge's images. A level (q/q′) is the Fermi level at which those charges tie. Levels are counted from the same method's conduction edge in the perfect cell, with its atoms at rest, so a negative one is in the gap and a positive one in the band. That edge is at Γ, from a 2×2×2 mesh. Electrons that spread over more than a quarter of the atoms are the band's, and give no value. Atoms' shares and charges, lengths and harmonic wavenumbers are r²SCAN's. A free energy adds the ideal gas and three modes for each atom that comes or goes, and no other change in the film's vibrations or edges. To see whether the glass itself had relaxed, each full shell's form was undone, with any missing O put back in the best of up to 25 holes. A form one hop away wasn't, and may include such a gain. It's the end of one of the lowest few hops, and others may end lower. In, Ga and Zn count as bonded to O within 2.65, 2.35 and 2.5 Å, and to H within 2.45, 2.2 and 2.25. A bond to O is broken or made if it passes that by 0.15 Å on both sides. Coordinates are in Å from the O, the vacant site, the H or the middle of two H.", "film's_making": "The film is modelled by 6 cubic, periodic and stoichiometric cells of 168 atoms, with no surface and no hydrogen of their own. A learned potential cooled each from a melt, at 10 K/ps from 1,900 to 700 K, at no pressure. 2 more of this film's cells were dropped for beginning to crystallise. r²SCAN relaxed the cells to zero pressure, though a cube keeps a shear stress of about 1 GPa, and aged them: it put a vacancy (neutral, and +2) or a proton at each O, or a hydride beside each metal atom, relaxed, undid that and relaxed again, and kept any form that was over 0.04 eV lower with no O–O or metal–metal bond. A wider search can still find lower ones. A sputtered or ALD film isn't made so, and its structure may differ.", "known_errors": "At 34 sites r²SCAN's search was repeated with twice the effort and another seed. Of their 60 forms, 49 kept their energy within 0.05 eV. Seven came out lower, by up to 0.4 eV (about 30% of r²SCAN's gap), and four higher, by up to 0.75. Forms in five compositions were relaxed again in cells eight times as large, in r²SCAN at the lower cutoff and with no new search. Some bare vacancies then gave their electrons to the band, and fell by 0.4 to 1.5 eV (30% of r²SCAN's gap or more), so the small cell can hold forms that a film wouldn't. They were all three neutral ones whose filled level lay within 0.3 eV of the conduction edge, three of 13 from there to 0.7, and seven of nine at +1 within 0.6, but none of 13 deeper forms. With electrons kept at the defect, 39 levels moved by 0.05 eV (root mean square; 4% of that gap), and 81 formation energies by 0.06, but 20 others, in which more than five atoms move over 0.5 Å, by 0.18 (15%). At the same structures, 16 r²SCAN levels differed in VASP by 0.04 eV, and 40 formation energies by 0.07 (root mean squares; 3 and 5% of the gap). From each method's conduction edge, 29 levels lay on average 0.57 eV higher in r²SCAN than in the RPA with G₀W₀'s edge, and 0.40 higher in HSE06 (19 and 14% of G₀W₀'s gap). DD-PBE0's and HISS's differed from the RPA's by 2 and 5% of it (root mean squares), though their gaps are 17% wider.", "lab_check": "We found no measured energy of H₂ in such a film, so that is unchecked. In crystalline ZnO, r²SCAN's harmonic H–H stretch was 1.4% under the one that measured lines imply.", "cell": {"atoms": "In40 Ga8 Zn24 O96", "side_Å": 12.97, "film's_density_g/cm³": 6.31}, "site": "cell 2, site 94, an O that was chosen beside its cell's widest void", "cell's_gap_eV": {"r²SCAN": 1.18, "HSE06": 2.23, "DD-PBE0": 2.97, "HISS": 3.12, "HSE06, relaxed": 2.28}, "charges": [{"charge": "0", "starting_structures": "33, of which 8 went to another place or bonding", "hydrogen_is": "H₂", "hydrogen": [{"nearest_O_Å": 2.325, "its_metals": "Zn at 2.24 Å (4 O)", "other_H_Å": 0.751, "Bader_charge_e": -0.08}, {"nearest_O_Å": 2.133, "other_H_Å": 0.751, "Bader_charge_e": 0.06}], "from_the_chosen_site_Å": 2.43, "film's_change": {"furthest_move": "O by 0.11 Å"}, "atoms_within_3.5_Å_xyz": "H -0.10 0.30 0.20; H 0.10 -0.30 -0.20; Zn 1.24 1.95 -0.53; O -0.65 -1.98 -1.29; O 0.19 1.22 -2.30; O -1.75 1.71 1.04; O -0.35 -1.31 2.30; Zn -1.10 -2.35 0.87; O 1.42 1.94 1.35; O 2.33 -1.20 1.06; Zn -1.69 0.15 2.29; In 1.46 0.10 2.52; O -2.82 -0.97 0.51; In -2.91 0.84 -0.53; In -0.71 -0.61 -3.08", "H's_wavenumbers_cm⁻¹": [4221, 622, 565, 532, 408, 335], "formation_energy_eV": {"r²SCAN": 0.31, "HSE06": 0.42, "DD-PBE0": 0.4, "HISS": 0.34, "HSE06, relaxed": 0.42}, "a_lower_form_one_hop_away": {"hop": "from H₂ to one H on metal and a hydroxyl", "barrier_in_r²SCAN_eV": 0.41, "formation_energy_eV": {"r²SCAN": -0.18, "HSE06": -0.21, "DD-PBE0": -0.23, "HISS": -0.29}}, "to_add_for_a_free_energy_eV": {"for its H, against 0.05 bar of H₂": {"100 °C": 0.62, "250 °C": 0.84, "400 °C": 1.05}}}], "note_on_the_runs": "A run of rough relaxations has up to four, with the time of all and the steps of the longest.", "run_times": ["rough r²SCAN relaxations of a search, in our DFT code, 11 runs (168 to 170 atoms): 31 to 923 s each on 8 vCPUs (AMD EPYC).", "relaxations with a learned potential, and not DFT (170 atoms): 8 s on one shared H100.", "r²SCAN relaxation and single point, in our DFT code, 2 runs (168 to 170 atoms): 312 to 330 s each on 8 vCPUs (AMD EPYC, Intel Xeon).", "single points in HSE06, DD-PBE0, HISS, with the search for lower states, in our DFT code, 2 runs (168 to 170 atoms): 42 to 52 s each on one H200.", "HSE06 relaxation and single point, in our DFT code, 2 runs (168 to 170 atoms): 22 to 25 s each on one H200.", "r²SCAN force constants by finite differences, in our DFT code (170 atoms): 655 s on 8 vCPUs (AMD EPYC).", "the molecule H₂ in each method, in our DFT code (2 atoms): 44 s on one H200.", "single points in r²SCAN, HSE06, DD-PBE0, HISS, with the search for lower states, in our DFT code (168 atoms): 128 s on one H200.", "single points in HSE06, with the search for lower states, in our DFT code (168 atoms): 43 s on one H200."]}